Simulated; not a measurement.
{"formula": "Cs2EuAt4", "space_group": "I4/mmm", "property": "electric field gradients and quadrupole couplings", "method": {"name": "r²SCAN+rVV10", "program": "dft", "known_error": "In our tests on 74 crystals, none a known magnet or with a U, 83 quadrupole couplings lay typically 10% from the measured ones, but small ones can be far off, and in four salts with nearly degenerate d orbitals Fe's Mössbauer splittings were mostly 1.6 to 3 times too large."}, "notes": ["The gradients are for atoms at rest. Vzz is the tensor's principal value of largest size. A coupling is the size of eQVzz/h, for the isotope's tabulated quadrupole moment Q (Stone, IAEA, INDC(NDS)-0833, 2021). A site's number counts its element's sites in the structure's order.", "Spin–orbit coupling is left out, which can move the gradients at and beside Eu and At. In our tests it moved some heavy elements' by next to nothing, and Bi's in Bi₂Se₃ by over half.", "We haven't compared a gradient at Eu with measurement, so the known error doesn't cover it.", "We haven't compared a gradient at At1 and At2 with measurement, so the known error doesn't cover it.", "The gradients are those of the magnetic state, whose order, uneven filling of the orbitals or slight distortion can give a site a gradient or an asymmetry that the structure's symmetry forbids. Where it makes a site's atoms differ, the largest is given. An NQR line leaves out the hyperfine field of that order, which would split it.", "The remaining notes are on the crystal's structure and ground state.", "Nearly all the compounds of At from which the hull is built are copies of like elements' compounds, so a missing competing phase is likelier than usual.", "r²SCAN puts Eu's filled 4f levels too high, which narrows the gap of a compound of divalent Eu or closes it, and its volume can be 5% too small. Spin–orbit coupling, left out unless a result names it, is strong in At. In our r²SCAN tests it raised four astatides' formation energies by 0.2 eV per At atom, lowered KAtF₄'s by as much, and narrowed the astatides' gaps by up to 0.9 eV.", "The ground state's band edges weren't searched for again with spin–orbit coupling, so its gap with that may be too wide. The ground state's two gaps alone don't show whether spin–orbit coupling has inverted the bands.", "The gap in r²SCAN+rVV10 is typically 20 to 30% too narrow, by our tests.", "With spin–orbit coupling a gap in r²SCAN+rVV10 is usually too narrow, unless the bands are inverted, so it needn't be nearer the real one than the gap without.", "r²SCAN+rVV10 can choose the wrong magnetic order, or give one to a crystal that really has none."], "caution": "Some of these results are doubtful; see the notes after them.", "values": {"sites": {"Cs": {"Vzz_1e21_V_per_m2": -2.14, "asymmetry": 0.0, "Vzz_axis": "along c (towards a neighbouring At)", "isotope": "133Cs", "quadrupole_coupling_size_MHz": 0.177, "highest_NQR_line_MHz": 0.038}, "Eu": {"Vzz_1e21_V_per_m2": -2.64, "asymmetry": 0.0, "isotope": "151Eu", "quadrupole_coupling_size_MHz": 57.6, "highest_NQR_line_MHz": 17.3}, "At1": {"Vzz_1e21_V_per_m2": -14.0, "asymmetry": 0.84}, "At2": {"Vzz_1e21_V_per_m2": 8.69, "asymmetry": 0.0}}}, "structure": {"cell": {"a": 6.396, "c": 19.557}, "sites": [["Cs", "4e", 0, 0, 0.3635], ["Eu", "2a", 0, 0, 0], ["At", "4c", 0, 0.5, 0], ["At", "4e", 0, 0, 0.1681]], "relaxed_in": "r²SCAN+rVV10", "starting_structure": "a guess, made by putting other elements into another crystal's structure, with its cell estimated from like compounds, by learned potentials and a fit to DFT's volumes"}, "ground_state": {"method": "r²SCAN+rVV10", "program": "dft", "energy_above_hull_meV_per_atom": 55, "magnetic_order": "antiferromagnetic"}, "notes_on_the_results": {"notes": ["Where the asymmetry is near 1, Vzz's sign and axis say little."]}, "run_times": {"this_property": ["r²SCAN+rVV10 single point with electric field gradients (14 atoms, 64 k-points, spin-polarised): 70 s on 16 vCPUs (Intel Xeon)."]}}